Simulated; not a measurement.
{"material": "amorphous Zn₇₇Ga₂₃ oxide", "family": "amorphous oxide semiconductors", "design": {"base": "Zn", "second": "Ga", "second_percent": 23, "third": null, "third_percent": 0, "fourth": null, "fourth_percent": 0}, "nominal_atomic_percent": {"Ga": 10.87, "O": 52.72, "Zn": 36.41}, "method": "One cell of this glass, which learned potentials quenched from the melt and DFT then relaxed. One cell's values scatter about the glass's. Springs kept the hot anions from pairing. So fast a quench leaves more disorder than a real glass has, and the composition may really crystallise or unmix. VASP then calculated the cells in r²SCAN+rVV10 at one k-point, without spin. A cell counts as relaxed if no force is over 0.15 eV/Å. A learned potential proposes how the ions follow a strain or a field, and directions in which it slides are pinned. That can leave one cell's modulus a fifth too high. The moduli are Voigt's averages, an upper bound. Neighbours are counted within 1.32 times the cation's usual distance to its three nearest anions, and their means are over the cations. The mean bond length averages each kind of bond's median. The formation energy is from the elements' crystals and molecules, whose runs had their own cutoff and k-meshes, with no correction. The electrons' responses are plain r²SCAN's. ε∞ is from our DFT code, by perturbation theory on a 3×3×3 mesh, with the cells as VASP had relaxed them. The ions' part of κ is VASP's, with Born charges from a finite field at one k-point. The spectrum is VASP's, of independent electrons on a 3×3×3 mesh, with the empty bands raised by HSE06's shift. Tauc's line is fitted where α is 30,000 to 200,000 per cm, and no gap is given where it ends well below the cells' lowest transitions. The index is at 633 nm, from our DFT code's ε∞, with that spectrum's dispersion.", "check_against_measurements": {"summary": "Against measurements on dense films and bulk glasses of oxides and oxynitrides, this method's mean error, and its root-mean-square error in a change, were: density 1% low and 5% (45 cases); Young's modulus 18% low and 21% (29 cases); index 1% high and 3% (34 cases); dielectric constant κ 3% low and 37% (76 cases); Tauc gap 13% low and 23% (31 cases, and 1 with no value). Over amorphous materials of all sorts, they were 1% high and 2% for 50 bond lengths, and 1% high and 13% for 53 coordination numbers. No formation energy or thermal conductivity was compared. Those cases had ε∞ from VASP's finite field at one k-point, so the index and κ with our DFT code's ε∞ haven't been compared with measurements.", "properties": {"density": {"bar": "met", "least_change_taken_as_resolved": "12%"}, "Young's modulus": {"bar": "missed, with an error in a change of 21% (23% among films), against a bar of 11% and 64% for predicting no change", "least_change_taken_as_resolved": "26%"}, "refractive index": {"bar": "missed, with an error in a change of 4.1% among films, against a bar of 3.5% and 19% for predicting no change", "least_change_taken_as_resolved": "7%"}, "dielectric constant κ": {"bar": "missed, with an error in a change of 37% (45% among films), against a bar of 15% and 90% for predicting no change", "least_change_taken_as_resolved": "57%"}, "mean bond length": {"bar": "missed, with an error in a change of 2.7% among films, against a bar of 2% and 22% for predicting no change", "least_change_taken_as_resolved": "4%"}, "mean coordination number": {"bar": "missed, with an error in a change of 13% (15% among films), against a bar of 10% and 69% for predicting no change", "least_change_taken_as_resolved": "17%"}}}, "atoms_in_the_cell": {"Ga": 12, "O": 55, "Zn": 37}, "density_g_per_cm3": 5.409, "youngs_modulus_gpa": 94.129, "mean_coordination": 4.265, "mean_bond_length_angstrom": 1.956, "formation_energy_ev_per_atom": -1.669, "static_dielectric_constant": 12.368, "refractive_index": 2.05, "bulk_modulus_gpa": 101.41, "shear_modulus_gpa": 34.984, "electronic_dielectric_constant": 3.992, "hse06_gap_between_levels_at_gamma_ev": 2.556, "failures": [], "structure_from_the_learned_potential": {"cubic_cell_side_angstrom": 10.873, "positions_angstrom": {"Ga": [[7.505, 7.865, 7.153], [0.662, 5.582, 3.223], [10.344, 0.198, 4.783], [0.781, 8.637, 10.834], [5.051, 9.868, 6.557], [3.127, 10.828, 0.98], [1.513, 5.816, 6.295], [5.817, 3.443, 10.274], [3.478, 6.212, 10.83], [4.092, 3.48, 4.543], [5.916, 5.503, 1.441], [9.649, 10.378, 1.797]], "O": [[0.167, 3.03, 6.985], [3.536, 10.219, 5.696], [0.054, 1.954, 4.435], [2.69, 7.223, 6.348], [4.409, 10.501, 8.322], [9.215, 10.228, 3.565], [10.266, 5.035, 9.817], [4.769, 10.062, 0.55], [4.823, 7.441, 4.39], [5.803, 3.216, 5.088], [6.626, 8.731, 2.617], [1.824, 10.213, 10.618], [2.954, 1.761, 0.896], [8.511, 9.273, 7.733], [5.214, 5.287, 10.415], [3.986, 7.439, 9.452], [1.623, 9.158, 7.931], [10.414, 10.754, 6.628], [6.536, 0.863, 2.664], [5.353, 5.479, 7.403], [1.868, 6.947, 3.339], [6.222, 3.676, 1.21], [4.483, 6.826, 1.495], [0.084, 9.089, 1.586], [1.678, 7.051, 10.689], [2.936, 2.094, 4.16], [6.726, 8.38, 9.872], [2.505, 4.565, 0.148], [4.003, 4.474, 3.012], [8.034, 7.345, 5.471], [5.692, 8.24, 7.165], [8.695, 3.572, 2.987], [9.609, 0.809, 9.328], [6.976, 1.433, 7.588], [0.969, 3.95, 2.398], [8.213, 10.04, 0.66], [10.396, 1.151, 1.4], [7.608, 6.221, 0.697], [1.989, 5.292, 8.094], [6.379, 1.561, 10.315], [3.061, 9.846, 2.568], [10.359, 6.123, 1.919], [10.241, 8.474, 9.643], [2.913, 4.234, 5.854], [8.387, 4.448, 5.974], [0.273, 5.215, 5.014], [10.772, 6.925, 7.049], [1.539, 1.597, 9.115], [4.391, 2.975, 8.998], [7.408, 3.787, 9.221], [7.976, 6.397, 8.275], [6.879, 5.685, 3.124], [8.547, 1.316, 5.317], [6.469, 10.489, 5.56], [1.071, 9.997, 4.505]], "Zn": [[2.031, 9.051, 5.968], [1.485, 2.882, 5.346], [7.228, 2.526, 2.359], [3.776, 4.368, 7.704], [0.673, 5.384, 0.47], [8.659, 5.402, 2.197], [6.614, 1.601, 5.597], [2.354, 7.385, 8.433], [8.235, 0.062, 6.809], [10.841, 1.298, 7.847], [9.956, 6.734, 8.813], [8.047, 1.885, 9.222], [7.256, 10.307, 3.732], [4.706, 8.752, 2.298], [5.361, 1.263, 8.623], [7.303, 8.197, 0.853], [10.567, 9.016, 7.569], [9.538, 2.917, 5.635], [9.477, 6.101, 5.803], [8.562, 9.624, 9.666], [1.33, 8.758, 3.019], [2.85, 0.202, 4.13], [4.627, 6.839, 6.182], [2.767, 2.818, 10.111], [7.244, 4.322, 4.404], [8.301, 5.243, 10.097], [2.765, 3.323, 2.029], [2.456, 10.701, 8.722], [5.85, 6.676, 9.093], [0.345, 0.985, 10.586], [3.678, 6.348, 3.33], [0.436, 4.169, 8.467], [4.965, 9.161, 9.7], [6.727, 7.404, 4.069], [6.426, 0.241, 0.862], [10.436, 2.628, 2.65], [7.131, 4.654, 7.433]]}}, "structure_relaxed_by_dft": {"cubic_cell_side_angstrom": 10.828, "positions_angstrom": {"Ga": [[7.473, 7.814, 7.142], [0.628, 5.576, 3.222], [10.286, 0.205, 4.752], [0.775, 8.594, 10.775], [5.017, 9.824, 6.526], [3.121, 10.776, 0.977], [1.504, 5.801, 6.272], [5.79, 3.405, 10.245], [3.46, 6.183, 10.781], [4.091, 3.494, 4.508], [5.846, 5.459, 1.477], [9.594, 10.336, 1.784]], "O": [[0.165, 3.019, 6.95], [3.495, 10.267, 5.703], [0.082, 1.95, 4.397], [2.694, 7.203, 6.309], [4.396, 10.449, 8.292], [9.17, 10.14, 3.552], [10.223, 4.986, 9.794], [4.752, 9.989, 0.558], [4.789, 7.496, 4.355], [5.785, 3.215, 5.092], [6.607, 8.697, 2.598], [1.813, 10.179, 10.561], [2.957, 1.754, 0.886], [8.475, 9.236, 7.687], [5.183, 5.245, 10.37], [3.972, 7.405, 9.402], [1.614, 9.128, 7.893], [10.365, 10.71, 6.595], [6.466, 0.863, 2.689], [5.345, 5.443, 7.355], [1.834, 6.933, 3.396], [6.198, 3.636, 1.23], [4.444, 6.817, 1.495], [0.069, 9.044, 1.569], [1.669, 7.005, 10.658], [2.919, 2.131, 4.069], [6.715, 8.326, 9.803], [2.501, 4.527, 0.146], [4.028, 4.498, 2.969], [8.021, 7.33, 5.446], [5.656, 8.19, 7.133], [8.667, 3.574, 2.994], [9.584, 0.771, 9.3], [6.979, 1.444, 7.542], [0.965, 3.969, 2.347], [8.162, 10.001, 0.646], [10.348, 1.16, 1.389], [7.547, 6.19, 0.71], [1.979, 5.267, 8.069], [6.353, 1.523, 10.277], [3.032, 9.81, 2.573], [10.291, 6.147, 1.922], [10.194, 8.424, 9.586], [2.909, 4.236, 5.82], [8.356, 4.42, 5.965], [0.26, 5.144, 5.005], [10.747, 6.913, 7.001], [1.535, 1.616, 9.059], [4.384, 2.944, 8.937], [7.391, 3.748, 9.206], [7.971, 6.337, 8.24], [6.823, 5.672, 3.146], [8.516, 1.314, 5.249], [6.449, 10.432, 5.539], [1.059, 9.965, 4.488]], "Zn": [[2.03, 9.026, 5.933], [1.475, 2.91, 5.317], [7.213, 2.501, 2.377], [3.761, 4.351, 7.685], [0.662, 5.335, 0.496], [8.598, 5.417, 2.208], [6.581, 1.584, 5.54], [2.343, 7.362, 8.392], [8.215, 0.069, 6.768], [10.799, 1.288, 7.806], [9.949, 6.674, 8.777], [8.034, 1.858, 9.207], [7.222, 10.247, 3.724], [4.677, 8.717, 2.34], [5.361, 1.244, 8.566], [7.271, 8.152, 0.839], [10.515, 8.971, 7.513], [9.512, 2.919, 5.582], [9.437, 6.07, 5.779], [8.528, 9.585, 9.612], [1.306, 8.732, 3.003], [2.8, 0.239, 4.106], [4.618, 6.796, 6.132], [2.767, 2.806, 10.058], [7.227, 4.309, 4.402], [8.256, 5.226, 10.07], [2.767, 3.303, 2.027], [2.454, 10.673, 8.664], [5.822, 6.622, 9.047], [0.366, 0.955, 10.541], [3.643, 6.355, 3.338], [0.463, 4.105, 8.468], [4.953, 9.113, 9.66], [6.711, 7.402, 4.062], [6.39, 0.222, 0.883], [10.402, 2.637, 2.626], [7.101, 4.568, 7.42]]}}, "run_times": ["melt and quench on the learned potential PET-MAD-S 1.6, 2 runs (97 to 104 atoms): 2,718 to 3,902 s each on 16 vCPUs (AMD EPYC).", "r²SCAN response to a field in our DFT code, 4 runs (95 to 104 atoms): 25 to 29 s each on one H100."]}